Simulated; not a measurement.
{"formula": "Ag2GaBO4", "space_group": "I-4", "property": "point defect", "of": {"defect": "Si on Ga's site"}, "method": {"name": "r²SCAN supercell at one k-point, searched from several starting structures in PBEsol, corrected for its size, and set against HSE06's band edges", "program": "VASP 6.6.1, with our DFT code for the band edges and the permittivity, and pydefect 0.10.1 for the correction", "known_error": "Twenty donors' levels were 0.15 eV from measured ones on average, but the seven deeper than 0.1 eV were 0.4 off and the worst 1.4; formation energies were 0.5 eV off for Schottky and Frenkel pairs, nearly all in halides, and a like calculation of neutral oxygen vacancies was 0.8 eV off."}, "notes": ["Charges from +1 to −1 were calculated, in a supercell of 64 atoms whose images lie 9.8 Å apart. There, at one mean-value k-point, away from Γ, VASP relaxed ten defect structures with PBEsol, and then, with r²SCAN, the best at each charge that the defect held. A relaxation stops, often at its first step in the second functional, once it is predicted to gain under 4 meV more in the first or 8 meV in the second, and that gain is counted. One that runs out of steps may have up to 50 meV left. The size correction (after Kumagai and Oba) uses a static permittivity of 10.7 to 11.7 by axis.", "Only the nearest neighbours are listed, so longer bonds may be left out.", "The remaining notes are on the crystal's structure and ground state.", "r²SCAN puts Cu's and Ag's filled d levels too high, so such a compound's gap is typically 0.8 to 1.5 eV too narrow, and can close."], "caution": "Some of these results are doubtful; see the notes after them.", "structure": {"cell": {"a": 4.894, "c": 7.507}, "sites": [["Ag", "2a", 0, 0, 0], ["Ag", "2c", 0, 0.5, 0.25], ["Ga", "2b", 0, 0, 0.5], ["B", "2d", 0, 0.5, 0.75], ["O", "8g", 0.1277, 0.2842, 0.6385]], "relaxed_in": "r²SCAN", "starting_structure": "a calculated one from the Alexandria database"}, "values": {"host_band_gap_eV": 2.07, "stable_charges": [1, 0], "transition_levels": [{"charges": "+1/0", "above_valence_band_eV": 2.04, "below_conduction_band_eV": 0.04, "kind": "shallow donor"}], "formation_energy_with_fermi_level_at_valence_band_top_eV": {"+1": -0.92, "0": 1.12}, "formation_energy_with_fermi_level_in_mid_gap_eV": 0.12, "growth_for_these_energies": {"chemical_potentials_from_elements_at_0_K_eV": {"Si": -8.42, "Ga": -4.94}, "in_equilibrium_with": ["the phases into which the crystal would decompose, in its place", "solid Ag₃B₅O₉ from the Materials Project", "solid AgGaO₂ from the Materials Project", "solid Ag₃O from the Materials Project", "solid AgBO₂ from the Materials Project", "solid Ag₄SiO₄ from the Materials Project"]}}, "ground_state": {"method": "r²SCAN", "program": "our DFT code", "energy_above_hull_meV_per_atom": 77, "magnetic_order": "none"}, "notes_on_the_results": {"notes": ["Aligned by the mean electrostatic potential, HSE06's valence-band top lies 0.89 eV below r²SCAN's, and its conduction-band bottom 0.32 eV above r²SCAN's, whose gap is 0.87 eV with the supercell's settings. Unless it is said below, a deep level stays put while those edges move, so its depth changes by that edge's shift.", "The level (+1/0) is shallow: no deeper state of its electron was found by a search that began in PBEsol, and a hydrogen-like model with a calculated band mass of 0.32 free-electron masses binds it by roughly 0.036 eV.", "At a charge of +1, it has 4 O at 1.65 Å, where Ga had 4 O at 1.85 Å.", "By these energies the crystal can't form from O₂ at 1000 K and 1 bar (−1.10 eV for O), so, of the growths that its competing phases allow, the one that needs the least of that gas is taken, whether or not it is the best. These energies put the crystal 77 meV per atom above its competing phases of other formulas, so it is taken as level with them, which narrows the chemical potentials' range or fixes them.", "At a charge of −1 the extra electrons spread widely from each of the search's usual starting structures that settled in PBEsol, whose conduction band lies too low. So three distorted starting structures were relaxed again at a k-point where that band lies 0.88 eV higher. The lowest structure that kept those electrons localised was relaxed in r²SCAN at the usual k-point, and kept them there too.", "With the Fermi level at the valence-band top, the formation energy is 5.74 eV at a charge of −1. By these runs that charge is never stable, and in a larger cell the defect may not keep it.", "With the Fermi level less than 0.92 eV above the valence-band top its energy is below zero, so it would form until it had pushed the Fermi level back. No growth is in equilibrium with so unstable a crystal. Its own atoms' chemical potentials are on average 0.08 eV higher than those that are used, and one element's may be many times that, which would shift the formation energies, but not the levels."]}, "run_times": {"this_property": ["Our DFT code, r²SCAN single point (8 atoms, 5×5×5 k-mesh): 5 s on 4 vCPUs (Intel Xeon 6975P-C).", "Our DFT code, HSE06 single point with band energies (8 atoms, 6×6×6 k-mesh, bands at 2 k-points): 30 s on 16 vCPUs (AMD EPYC).", "Our DFT code, r²SCAN single point with band energies (8 atoms, 6×6×6 k-mesh, bands at 4 k-points): 11 s on 4 vCPUs (Intel Xeon Platinum 8175M).", "Our DFT code, r²SCAN DFPT Γ-point phonons, permittivity and Born charges with their ground state (8 atoms, 245 k-points, further k-points of its own for the field's response): 1.9 min on 4 vCPUs (Intel Xeon 6975P-C).", "pydefect, finite-size charge corrections, 10 runs: 2 to 3 s each on 4 vCPUs (AMD EPYC), summing to 23 s.", "Its runs, timed or not, include those on the perfect crystal, and any on an element, but not those behind its hull of competing phases."]}}